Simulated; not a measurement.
{"formula": "Sb2S3", "space_group": "Pnma", "property": "point defect", "of": {"defect": "interstitial S"}, "method": {"name": "HSE06 supercell at one k-point, with the atoms relaxed from where r²SCAN+rVV10 left them after a search in PBEsol, and corrected for its size, with r²SCAN+rVV10's changes of energy in a larger supercell of 120 atoms", "program": "VASP 6.6.1, with our DFT code for the band gap and the permittivities, and pydefect 0.10.1 for the correction", "known_error": "This sort of defect wasn't checked systematically, but donors' levels deeper than 0.1 eV were 0.3 eV from measured ones on average, and anion vacancies' 0.5 eV; those tests had no larger supercell and no relaxation in the hybrid."}, "notes": ["Charges from +4 to −2 were calculated, in a supercell of 60 atoms whose images lie 11.2 Å apart. There, at one mean-value k-point, away from Γ, VASP relaxed 55 defect structures with PBEsol, and then, with r²SCAN+rVV10, the best at each charge that the defect held. A relaxation stops, often at its first step in the second functional, once it is predicted to gain under 4 meV more in the first or 8 meV in the second, and that gain is counted. One that runs out of steps may have up to 50 meV left. The size correction (after Kumagai and Oba) uses a static permittivity of 11 to 123 by axis.", "Each charge's spin was chosen in PBEsol, at a k-point that splits degenerate levels, so a higher one may be the true one. Only its likeliest places were calculated, so a lower one may have been missed. Only the nearest neighbours are listed, so longer bonds may be left out.", "The remaining notes are on the crystal's structure and ground state.", "The gap in r²SCAN+rVV10 is typically 20 to 30% too narrow, by our tests."], "caution": "Some of these results are doubtful; see the notes after them.", "values": {"host_band_gap_eV": 1.83, "stable_charges": null, "transition_levels": [{"charges": "+4/0", "above_valence_band_eV": null, "below_conduction_band_eV": null}, {"charges": "0/-2", "above_valence_band_eV": null, "below_conduction_band_eV": null}]}, "structure": {"cell": {"a": 11.479, "b": 3.842, "c": 11.215}, "sites": [["Sb", "4c", 0.0289, 0.25, 0.1732], ["Sb", "4c", 0.3526, 0.25, 0.965], ["S", "4c", 0.0496, 0.25, 0.6223], ["S", "4c", 0.2045, 0.25, 0.3091], ["S", "4c", 0.376, 0.25, 0.5608]], "relaxed_in": "r²SCAN+rVV10", "starting_structure": "a calculated one from the Materials Project"}, "ground_state": {"method": "r²SCAN+rVV10", "program": "our DFT code", "energy_above_hull_meV_per_atom": 0, "magnetic_order": "none"}, "notes_on_the_results": {"notes": ["VASP then relaxed the perfect cell and seven of the defect's structures in HSE06, on the same lattice but without dispersion forces. The perfect cell's atoms moved by up to 0.04 Å, which gained 0.25 eV, and the defect's structures were given the same moves beforehand. The valence-band top is the perfect cell's highest level, moved by r²SCAN's step from its k-point to the true top. The gap of 1.83 eV is HSE06's by our DFT code on r²SCAN's structure, plus the 0.01 eV by which relaxing widened it at the cell's k-point. These values leave out spin–orbit coupling, which narrows the ground state's gap by 0.05 eV.", "With r²SCAN+rVV10, VASP also relaxed the states that are stable or nearly so in a larger supercell, of 120 atoms whose images lie 16.0 Å apart, and corrected them likewise. That changed their energies by +0.26 eV at +4, +0.15 eV at +3, +0.10 eV at +2, −0.05 eV at +1, −0.07 eV at 0 and −0.13 eV at −2. HSE06 wasn't run in that cell, and its energies at those charges are given the same changes.", "As the Fermi level rises through the gap, the defect's charge seems to go from +4 to 0, then −2. (+4/0) isn't settled, and came out 0.57 eV above the valence-band top and 1.27 eV below the conduction-band bottom. It takes more than one electron at once (negative U), and there the charge +3 lies 0.11 eV higher, +2 lies 0.13 eV higher and +1 lies 0.57 eV higher. (0/−2) isn't settled: at a charge of −1, the search for a trapped hole found only one that has at most a quarter of its orbital on any one atom, and whose depth this method can't give. Whatever that state's energy, the charges 0 and −2 cross 1.35 eV above the valence-band top and 0.48 eV below the conduction-band bottom. The charge of 0 may not be stable at all, since the state at a charge of −1 may lie lower.", "Counting from the valence-band top, the study from r²SCAN+rVV10's energies, in HSE06's gap of 1.82 eV on r²SCAN's structure, has (+4/0) at 0.55 eV; (0/−2) unsettled at 1.20 eV.", "At a charge of −2, it has 4 Sb at 2.48 to 2.81 Å and 2 S at 2.84 to 2.89 Å. At a charge of 0, it has 1 S at 2.01 Å, and one S atom has moved 1.1 Å away from it. At a charge of +4, it has 2 S at 1.99 to 2.04 Å.", "At a charge of +2 it can rearrange, but the best such structure that was found misses being stable by 0.13 eV where it comes nearest: it has 2 S at 2.05 Å.", "The defect's own relaxation in HSE06 gained 0.15 eV at +4, 0.11 eV at +3, 0.09 eV at +2, 0.05 eV at +1, 0.03 eV at 0 and 0.04 eV at −2.", "The following capture's numbers are only for information, and aren't settled, since one of its two states isn't counted as stable. At a charge of +4 the defect can capture an electron from the conduction-band bottom, which frees 1.15 eV. The atoms then move, by 7.0 amu^½ Å in mass-weighted distance, and give 0.45 eV to phonons, so the emission peaks at 0.71 eV. Of that relaxation, 0.10 eV is the correction for the cell's size, mostly for the ions' polarisation beyond it. The motion and its forces are only those within the cell. By the forces that set off that motion, the phonons' mean energy is 28 meV, and so the Huang–Rhys factor is 16. That makes the band 0.26 eV wide at half its height in the cold, and 0.37 eV at 300 K. The two states' parabolas cross 0.28 eV up, which is the classical barrier to capture without light. Any error in HSE06's gap passes into these energies. This capture is at the level (+4/+3), 0.68 eV above the valence-band top and 1.15 eV below the conduction-band bottom. That isn't among the levels above, since the state at a charge of +3 misses being stable by 0.11 eV where it comes nearest. In that state, with one unpaired electron and 39% of the atoms' spin on one S and one Sb, it has 2 S at 2.01 Å.", "At a charge of +4 at least one starting structure didn't settle, or rearranged the whole cell, and is left out.", "These further numbers aren't settled. A state at a charge of −1 isn't counted, since a carrier is held only weakly or loosely, and a distortion that wasn't calculated might trap it. If it is counted, then by HSE06's own states, at +4, +3, +2, +1, 0, −1 and −2, the metastable (−1/−2) lies 0.60 eV above the valence-band top, and the uncounted state at a charge of −1 misses being stable by 0.75 eV.", "The remaining notes are on the crystal's structure and ground state.", "The crystal's relaxation began in space group Pmn2_1 with 20 atoms in the primitive cell, and ended within 0.03 Å of the higher symmetry of space group Pnma.", "Only estimates put some other structures of this formula higher, so one may still be lower. They rest partly on a stored DFT result in ABINIT's r²SCAN, shifted by a fit to the scale of our DFT code's r²SCAN+rVV10, and partly on a structure that a learned potential relaxed, and DFT didn't."]}, "run_times": {"this_property": ["Our DFT code, r²SCAN single point, 2 runs (20 atoms): 13 s (20 k-points) and 20 s (90 k-points) on 4 vCPUs (AMD EPYC).", "Our DFT code, r²SCAN single point with band energies (20 atoms, 20 k-points, bands at 59 k-points): 11 s on 16 vCPUs (AMD EPYC).", "Our DFT code, r²SCAN single point with band energies, 5 runs (20 atoms): from 13 s (20 k-points, bands at 4 k-points) to 18 s (48 k-points, bands at 4 k-points) on 4 vCPUs (AMD EPYC), summing to 80 s.", "Our DFT code, HSE06 single point with band energies (20 atoms, 32 k-points, bands at 2 k-points): 1.9 min on 32 vCPUs (AMD EPYC).", "Our DFT code, r²SCAN DFPT Γ-point phonons, permittivity and Born charges with their ground state (20 atoms, 32 k-points, 32-point k-mesh for the density and further k-points of its own for the field's response): 2.4 min on 16 vCPUs (AMD EPYC).", "Our DFT code, r²SCAN DFPT Γ-point phonons with their ground state (20 atoms, 126 k-points): 2.1 min on 16 vCPUs (AMD EPYC).", "pydefect, finite-size charge corrections, 65 runs: 2 to 4 s each on 4 vCPUs (AMD EPYC), summing to 2.8 min.", "Its runs, timed or not, include those on the perfect crystal, and the semilocal search for the defect's structures."]}}